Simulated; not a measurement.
{"formula": "Hf2S", "space_group": "P-3m1", "property": "surface energy and work function", "of": {"face": "(1 0 -1 0)", "termination": "half a plane of S, with Hf at 0.99 Å beneath it as cut"}, "method": {"name": "r²SCAN on a slab", "program": "dft", "known_error": "In our r²SCAN tests, work functions were 0.2 eV too low on average and up to 0.7 (37 faces of 16 crystals), and five elements' mean surface energies within 21% of measurement; compounds' are untested."}, "notes": ["The surface stress is rough: in our test on one face of a metal, it went from 0.8 to 1.9 N/m with the mesh and the thickness.", "The cut leaves half of one plane on each side, and a face that ends in a whole plane can have very different values.", "The cut breaks 25.6 Hf–Hf (3.07 to 3.43 Å) and 15.4 Hf–S (2.59 Å) bonds per nm², for the two new faces together.", "The slab is bare and stoichiometric. A learned potential (PET-OMat) chose its cut and starting positions, from which r²SCAN relaxed it. A reconstruction may have been missed, and no other thickness was tried.", "The values leave out spin–orbit coupling."], "caution": "The crystal's structure or ground state is in some doubt; see the notes after the results.", "structure": {"cell": {"a": 3.429, "c": 5.688}, "sites": [["Hf", "2d", "1/3", "2/3", 0.294], ["S", "1a", 0, 0, 0]], "relaxed_in": "r²SCAN", "starting_structure": "a calculated one from the Alexandria database", "slab": {"atoms": 30, "thickness_A": 14.8, "surface_cell": {"a": 5.69, "b": 6.86, "gamma": 90.0}}}, "values": {"surface_energy_J_per_m2": 1.88, "work_function_eV": 4.27, "tensile_surface_stress_averaged_over_directions_N_per_m": 2.5, "outer_atoms_move_out_from_slab_middle_A": {"S": 0.13}}, "ground_state": {"method": "r²SCAN", "program": "dft", "energy_above_hull_meV_per_atom": 30, "magnetic_order": "none"}, "notes_on_the_results": {"notes": ["Another cut of this face gives 2.0 J/m², as the mean of its two sides.", "The remaining notes are on the crystal's structure and ground state.", "The crystal lies 30 meV per atom above another structure of this formula, one from the Materials Project in space group P6_3/mmc."]}, "run_times": {"this_property": ["The learned potential PET-OMat, first guess at the structure, which DFT may not use (3 atoms): 10 s on 4 vCPUs (AMD EPYC).", "The learned potential PET-OMat, screening and relaxations of candidate slabs, 3 runs (at most 112 atoms): from 19 s (1 face) to 1.7 min (13 faces) on 16 vCPUs, summing to 2.5 min.", "r²SCAN relaxation in a fixed cell, 4 runs (cell with vacuum): from 25 s (18 atoms, 77 k-points, 5 steps) to 94 s (30 atoms, 42 k-points, 6 steps) on 16 vCPUs, summing to 4.0 min.", "r²SCAN single point, 6 runs: from 16 s (6 atoms, 1,920 k-points) to 58 s (30 atoms, 80 k-points, cell with vacuum) on 16 vCPUs (AMD EPYC), summing to 3.4 min.", "r²SCAN single point, 2 runs (3 atoms): 62 s (3,520 k-points) and 63 s (3,600 k-points) on 4 vCPUs (Intel Xeon).", "Together these used 2.8 vCPU-hours.", "These runs were for 4 cuts of its faces together."]}}